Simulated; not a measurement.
{"formula": "Sr2Ag2In3", "space_group": "C2/m", "property": "Bader charges", "method": {"name": "r²SCAN, with Bader's analysis of the density", "program": "our DFT code", "known_error": "In our tests on over 100 crystals, our DFT code's and VASP's mean charges of an element differed by 0.01 e in the median, and by about 0.3 e at most, in perchlorates, where our DFT code's match a calculation with all the electrons."}, "notes": ["Sites are numbered by element in the order of the structure's list, and are given only where an element's atoms differ by 0.05 e or more.", "A Bader charge is not an oxidation state: in a salt it's usually smaller, and in an alloy it also counts how the atoms share the space.", "Our own script averages the atoms' charges, and gives any maximum of the density on a bond between two like atoms of a non-metal or metalloid to those atoms.", "Electrons between the atoms, as in an electride, count as an atom's unless the density has a maximum there."], "values": {"mean_charges_e": {"Sr": 1.33, "Ag": -0.78, "In": -0.37}, "charges_of_unlike_sites_e": {"In1": -0.46, "In2": -0.32}, "mean_basin_volumes_Å3": {"Sr": 21.5, "Ag": 27.1, "In": 30.6}}, "structure": {"cell": {"a": 11.538, "b": 4.668, "c": 7.941, "beta": 117.92}, "sites": [["Sr", "4i", 0.359, 0, 0.2256], ["Ag", "4i", 0.3645, 0, 0.7915], ["In", "2a", 0, 0, 0], ["In", "4i", 0.1288, 0, 0.4406]], "relaxed_in": "r²SCAN", "starting_structure": "a calculated one from the Alexandria database"}, "ground_state": {"method": "r²SCAN", "program": "our DFT code", "energy_above_hull_meV_per_atom": 82, "magnetic_order": "none"}, "run_times": {"this_property": ["Our DFT code, r²SCAN single point with Bader charges (7 atoms, 480 k-points): 14 s on 16 vCPUs (AMD EPYC)."]}}